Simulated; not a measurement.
{"formula": "BaGe2P2", "space_group": "P4_2mc", "property": "second-order optical susceptibility", "method": {"name": "r²SCAN perturbation theory to third order, for the electrons at low frequency with the ions held", "program": "The DFT code, with our own scripts for the figures over directions", "known_error": "In our tests on CdTe, ZnGeP₂, GaAs and ZnO, whose gaps in r²SCAN are under 1.5 eV, the largest entries were 1.2, 1.2, 1.35 and 3.2 times those measured with infrared light (ZnO's by Zu et al., arXiv:2304.14532), and a smaller entry was far rougher."}, "notes": ["The response has local fields but no excitons, and keeps r²SCAN's own gap, which is about 0.9 eV on its k-mesh, though a mesh can miss the band edges.", "d is half of χ⁽²⁾, in Voigt's notation with x, y and z along a, b and c. Symmetry, and Kleinman's at low frequency, gives the entries that aren't listed, and all change sign in the inverted crystal.", "A powder's d is Kurtz and Perry's root mean square over orientations, which ignores phase matching. The largest d is a size, without its sign."], "values": {"powder_d_pm_per_V": 41.7, "largest_d_with_pump_and_harmonic_polarised_alike_pm_per_V": 79.4, "light_polarised_for_that_d": "along c", "d_pm_per_V": {"d33": 79.4, "d31": 16.7}, "refractive_indices_for_light_polarised": {"across c": 3.339, "along c": 3.202}, "miller_ratio_pm_per_V": 0.044}, "structure": {"cell": {"a": 7.66, "c": 8.54}, "sites": [["Ba", "2a", 0, 0, 0], ["Ba", "2c", 0, 0.5, 0.0287], ["Ge", "4e", 0.1666, 0.5, 0.6174], ["Ge", "4e", 0.3321, 0.5, 0.369], ["P", "8f", 0.2349, 0.2503, 0.7588]], "relaxed_in": "r²SCAN", "starting_structure": "a measured one from the Crystallography Open Database"}, "ground_state": {"method": "r²SCAN", "program": "dft", "energy_above_hull_meV_per_atom": 0, "magnetic_order": "none"}, "notes_on_the_results": {"notes": ["Miller's ratio is the powder's d over the cube of the mean linear susceptibility. The run bounds its own numerical error at 0.07 pm/V in an entry of d.", "The remaining notes are on the crystal's structure and ground state.", "At its size, the gap in r²SCAN is typically 20 to 40% too narrow, by our tests, and can be under half the real one."]}, "run_times": {"this_property": ["r²SCAN DFPT Raman tensors and χ⁽²⁾ with their ground state (20 atoms, 3×3×3 k-mesh, 7×7×7 k-mesh for the density and further k-points of its own for the field's response): 9.0 min on 16 vCPUs (AMD EPYC)."]}}